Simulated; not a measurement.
{"formula": "LaRhAsO", "space_group": "P4/nmm", "property": "magnetic ground state among collinear orders", "method": {"name": "r²SCAN", "program": "dft", "known_error": "On metals with no moment on V to Ni or in an f shell in our tests, it told rightly whether a magnet has a net moment or is an antiferromagnet in 4 of 7, gave moments to 7 of 18 that have no magnetic order, and made weak magnets' moments several times too large. Its competing phases and elements may have used one too. Put on one zero, their energies agreed within 0.13 meV per atom in nine of ten, but about one magnetic run in fifty ended in another state."}, "notes": ["The moments are spins alone, and a site's is that within a sphere whose radius is about 0.4 of its atom's shortest bond.", "The polarisation is averaged over about 0.1 eV."], "caution": "Some of these results are doubtful; see the notes after them.", "values": {"magnetic_order": "ferromagnetic", "kind_of_order_is_decided_in_this_method": false, "net_moment_μB_per_formula_unit": 0.29, "magnetisation_T": 0.046, "site_moments_μB": {"Rh": 0.24}, "spin_polarisation_at_fermi_level_percent": 39, "list_of_orders": [{"order": "parallel spins", "energy_meV_per_magnetic_atom": 0}, {"order": "spins opposed in all of the Rh–Rh pairs at 8.59 Å", "energy_meV_per_magnetic_atom": 0.2}, {"order": "no moments", "energy_meV_per_magnetic_atom": 9.7}]}, "structure": {"origin_choice": 2, "cell": {"a": 4.124, "c": 8.594}, "sites": [["La", "2c", 0.25, 0.25, 0.3604], ["Rh", "2a", 0.75, 0.25, 0], ["As", "2c", 0.25, 0.25, 0.8476], ["O", "2b", 0.75, 0.25, 0.5]], "relaxed_in": "r²SCAN", "starting_structure": "a calculated one from the Alexandria database"}, "ground_state": {"method": "r²SCAN", "program": "dft", "energy_above_hull_meV_per_atom": 0}, "notes_on_the_results": {"notes": ["By their coarse meshes of k-points, the list's energies can be several meV off.", "The magnetic order is undecided, since the lowest states are too close to rank with confidence. The values are for one of them. DFT often gives a metal weak moments that the real one lacks, so this one's may not be real.", "This is the lowest state found from nine collinear starts. The list's distances and energies, per Rh, are from rougher runs with fewer k-points, on the structure relaxed from parallel spins. With the full k-points, and relaxed only where that promised a gain, the best other state lies within 0.1 meV per Rh of it."]}}